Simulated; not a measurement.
{"formula": "ZnGeN2", "space_group": "Pna2_1", "property": "relaxed structure and ground state", "method": {"name": "PBE0", "program": "dft", "in_general": "The crystal is relaxed with density functional theory in a plane-wave PAW code, using PBE0, a hybrid functional with a quarter of exact exchange, with spin. DFT starts from a learned potential's guess (PET-MAD or PET-OMat) where that lies near the starting structure, and from the starting structure too where the guess goes far. A few collinear magnetic orders are tried wherever a moment survives, and the relaxation keeps the starting symmetry unless such an order lowers it. All this is at 0 K, for perfectly ordered crystals, without zero-point energy, spin–orbit coupling, a Hubbard U or long-range dispersion forces. Here r²SCAN relaxes each crystal first and searches its magnetic orders. PBE0 then relaxes it again on a coarser k-mesh, and its energy is corrected to the usual mesh by the change that r²SCAN shows between the two. In HSE06, where we tested it, that leaves an error of about 2 meV per atom in an insulator, and up to 20 in a metal. Where both functionals give a crystal no moments and a gap of over 0.15 eV, and r²SCAN shows that the coarser mesh displaces its structure, that is corrected in the same way."}, "values": {"volume_Å3_per_atom": 11.36, "density_g_per_cm3": 6.07, "formation_energy_eV_per_atom": -0.263, "band_gap_eV": 3.98, "least_direct_gap_eV": 3.98, "magnetic_order": "none"}, "structure": {"cell": {"a": 5.45, "b": 6.434, "c": 5.182}, "sites": [["Zn", "4a", 0.084, 0.1245, 0], ["Ge", "4a", 0.0764, 0.6255, 0.0015], ["N", "4a", 0.0653, 0.6092, 0.3597], ["N", "4a", 0.0987, 0.1413, 0.3949]], "relaxed_in": "PBE0", "starting_structure": "a measured one from the Crystallography Open Database", "before_relaxation": {"space_group": "Pna2_1", "cell": {"a": 5.454, "b": 6.441, "c": 5.194}, "sites": [["Zn", "4a", 0.083, 0.12, 0], ["Ge", "4a", 0.083, 0.625, 0], ["N", "4a", 0.07, 0.615, 0.365], ["N", "4a", 0.095, 0.14, 0.385]]}}, "measured": ["Measured at an unlisted temperature: a = 5.454 Å, b = 6.441 Å and c = 5.194 Å (Wintenberger et al., Materials Research Bulletin 8, 1049, 1973; COD 1528213). The relaxed volume is 0.4% smaller. In the measured cell, the relaxed fractional coordinates put every atom within 0.06 Å of its measured place."], "notes_on_the_results": {"notes": ["Relaxed ZnGeN₂: space group Pna2_1, 16 atoms in the primitive cell, 11.36 Å³ per atom, 6.07 g/cm³", "Neighbours: Zn has 4 N (1 at 2.03 and 3 at 2.05 Å) [ZnN₄ tetrahedron, angles 107 to 114°]. Ge has 4 N (1 at 1.85 and 3 at 1.86 Å) [GeN₄ tetrahedron]. N1 has 2 Ge at 1.85 and 1.86 Å and 2 Zn at 2.03 and 2.05 Å. N2 has 2 Ge at 1.86 Å (116° apart) and 2 Zn at 2.05 Å. The shortest Zn–Ge distance is 3.13 Å, Ge–Ge 3.16 Å and Zn–Zn 3.17 Å.", "Formation energy: −0.263 eV per atom, from hcp Zn (space group P6_3/mmc), Ge (space group Fd-3m) and N₂ molecules.", "Magnetism: no moments.", "r²SCAN had relaxed the crystal to 11.35 Å³ per atom.", "Band gap (PBE0): 3.98 eV, direct, at Γ. On this structure r²SCAN's gap is 2.33 eV, and direct."]}, "run_times": {"this_calculation": ["r²SCAN single point, 4 runs (16 atoms): from 6 s (36 k-points) to 20 s (200 k-points) on 4 vCPUs, summing to 53 s.", "r²SCAN relaxation (16 atoms, 54 k-points, 4 steps): 25 s on 4 vCPUs (Intel Xeon Platinum 8488C).", "PBE0 relaxation (16 atoms, 36 k-points, 4 steps): 33 s on 16 vCPUs (Intel Xeon).", "r²SCAN single point with band energies (16 atoms, 54 k-points, bands at 93 k-points): 18 s on 16 vCPUs (Intel Xeon).", "r²SCAN single point with band energies (16 atoms, 54 k-points, bands at 4 k-points): 8 s on 4 vCPUs (AMD EPYC).", "PBE0 single point (16 atoms, 54 k-points): 17 s on 16 vCPUs (AMD EPYC).", "Together these used 24 vCPU-minutes."]}}